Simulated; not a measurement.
{"formula": "Ti8In", "space_group": "I4/mmm", "property": "magnetic ground state among collinear orders", "method": {"name": "r²SCAN", "program": "dft", "known_error": "On metals with no moment on V to Ni or in an f shell in our tests, it told rightly whether a magnet has a net moment or is an antiferromagnet in 4 of 7, gave moments to 7 of 18 that have no magnetic order, and made weak magnets' moments several times too large. Its competing phases and elements may have used any of our builds. Put on one zero, their energies agreed within 0.13 meV per atom in nine of ten, but about one magnetic run in fifty ended in another state."}, "notes": ["The moments are spins alone, and a site's is that within a sphere whose radius is about 0.4 of its atom's shortest bond.", "A label such as Ti1 counts that element's sites, in the structure's order."], "caution": "Some of these results are doubtful; see the notes after them.", "structure": {"cell": {"a": 8.929, "c": 4.011}, "sites": [["Ti", "8h", 0.3287, 0.3287, 0], ["Ti", "8i", 0.339, 0, 0], ["In", "2a", 0, 0, 0]], "relaxed_in": "r²SCAN", "starting_structure": "a calculated one from the Alexandria database"}, "values": {"magnetic_order": "antiferromagnetic", "kind_of_order_is_decided_in_this_method": false, "net_moment_μB_per_formula_unit": 0.0, "site_moments_μB": {"Ti1": [0.42, -0.42]}, "list_of_orders": [{"order": "the ground state's order (spins opposed in all of the Ti1–Ti1 pairs at 2.81 Å and half at 3.07 Å)", "energy_meV_per_magnetic_atom": -1.6}, {"order": "no moments", "energy_meV_per_magnetic_atom": 0}]}, "ground_state": {"method": "r²SCAN", "program": "dft", "energy_above_hull_meV_per_atom": 34}, "notes_on_the_results": {"notes": ["By their coarse meshes of k-points, the list's energies can be several meV off.", "The magnetic order is undecided, since the lowest states are too close to rank with confidence. The values are for one of them. Spins are opposed in all of the Ti1–Ti1 pairs at 2.82 Å and in half at 3.06 Å. The spins form alternating (100) layers, 1.4 to 3.1 Å apart. DFT often gives a metal weak moments that the real one lacks, so this one's may not be real.", "This is the lowest state found from ten collinear starts. The list's distances and energies, per magnetic atom, are from rougher runs with fewer k-points, on the structure relaxed from parallel spins. With the two compared states relaxed and with the full k-points, this state lies 1.8 meV per magnetic atom below the state without moments. The atoms that count as magnetic here are half of the Ti."]}}